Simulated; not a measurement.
{"formula": "Li2Cr3PaN6", "space_group": "C2/m", "property": "Bader charges", "method": {"name": "r²SCAN, with Bader's analysis of the density", "program": "our DFT code", "known_error": "In our tests on over 100 crystals, our DFT code's and VASP's mean charges of an element differed by 0.01 e in the median, and by about 0.3 e at most, in perchlorates, where our DFT code's match a calculation with all the electrons."}, "notes": ["Sites are numbered by element in the order of the structure's list, and are given only where an element's atoms differ by 0.05 e or more.", "A range is over the atoms of one site, which the magnetic order or its distortion makes unlike.", "A Bader charge is not an oxidation state: in a salt it's usually smaller, and in an alloy it also counts how the atoms share the space.", "Our own script averages the atoms' charges, and gives any maximum of the density on a bond between two like atoms of a non-metal or metalloid to those atoms.", "Electrons between the atoms, as in an electride, count as an atom's unless the density has a maximum there.", "The values leave out spin–orbit coupling.", "The remaining notes are on the crystal's structure and ground state.", "Few compounds of Pa have been made, so a missing competing phase is likelier than usual.", "DFT can miss strong correlation in the 5f bands of protactinium, so the real states at the Fermi level may be quite different.", "r²SCAN can give a metal moments that are too large, or that the real one lacks, and can choose the wrong order."], "caution": "The crystal's structure or ground state is in some doubt; see the notes after the results.", "structure": {"cell": {"a": 5.148, "b": 8.865, "c": 5.385, "beta": 106.97}, "sites": [["Li", "4g", 0, 0.1625, 0], ["Cr", "2c", 0, 0, 0.5], ["Cr", "4h", 0, 0.3188, 0.5], ["Pa", "2b", 0, 0.5, 0], ["N", "4i", 0.2653, 0, 0.2825], ["N", "8j", 0.2332, 0.1655, 0.7178]], "relaxed_in": "r²SCAN", "starting_structure": "a calculated one from the Alexandria database"}, "values": {"mean_charges_e": {"Li": 0.89, "Cr": 1.67, "Pa": 2.46, "N": -1.54}, "charges_of_unlike_sites_e": {"Cr1": 1.69, "Cr2": {"from": 1.6, "to": 1.71}}, "mean_basin_volumes_Å3": {"Li": 3.0, "Cr": 7.6, "Pa": 15.6, "N": 12.2}}, "ground_state": {"method": "r²SCAN", "program": "our DFT code", "energy_above_hull_meV_per_atom": 66, "magnetic_order": "ferrimagnetic", "kind_of_order_is_decided_in_this_method": false}, "notes_on_the_results": {"notes": ["The remaining notes are on the crystal's structure and ground state.", "The magnetic order is undecided, since most of the net moment is that of Cr spins, alone or in chains or layers, on which the other spins' couplings largely cancel, and no order was obtained that differs only in that these alternate.", "In its magnetic order, a distortion shifts atoms by up to 0.05 Å, which is averaged out in the structure that is given.", "Without a U, r²SCAN may turn an insulating nitride with moments into a metal: in our tests HSE06 opened a gap of over 0.3 eV in 12 of 40 such metals."]}, "run_times": {"this_property": ["Our DFT code, r²SCAN single point with Bader charges (12 atoms, 768 k-points, spin-polarised): 2.1 min on 16 vCPUs (Intel Xeon)."]}}